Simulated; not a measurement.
{"formula": "MnAl", "space_group": "P4/mmm", "property": "lattice thermal conductivity", "of": {"temperature_K": 600}, "method": {"name": "the phonons' Boltzmann equation with three-phonon, four-phonon and isotope scattering but none by electrons or spins, and wave-like tunnelling between branches, on forces from r²SCAN", "program": "The DFT code, phono3py 4.13 and FourPhonon 1.3, with our own scripts for the force constants", "known_error": "In our test on six metals, against the lattice's part in published calculations that have the electrons' scattering, three came within 15% and three were about 2 to 4 times too high, and four carbides and nitrides that we checked for their high values were 4 to 9 times too high."}, "notes": ["The conductivity is a mean over directions, for the perfect lattice as it is at 0 K, whether or not that survives to this temperature.", "The force constants were fitted to the forces in 78 randomly displaced supercells, without the long-range forces of Born charges, which need a gap.", "The forces are those of the antiferromagnetic state that was calculated, at 0 K. Heat that the spins carry is left out, and so is their scattering of phonons. That scattering would lower the lattice's part, above all where the spins are disordered.", "In r²SCAN the crystal has no gap, or one of under 0.1 eV. Heat that electrons carry, which is most of a good metal's, is left out, and so is their scattering of phonons. In our test, InAs, InSb and black phosphorus, whose calculated gaps are under 0.1 eV, came within 13% of their measured conductivities. Cu, TiC and θ-TaN came within 15% of the lattice's part in published calculations that have that scattering, but W was 4 times as high. Al was about 2 to 3.5 times as high as published even without it. TiN, HfN, TaC and NbC, which were checked for their high values, were 4 to 9 times as high as published lattice parts.", "The strongest bonds set the cubic forces' share, which says little of a loosely held atom.", "The carriers' medians are weighted by the heat that each mode carries, and that of the free path needn't be the product of the other two. These medians follow whichever modes still carry the heat, so more scattering can raise them.", "Branches are counted from the lowest at each wavevector.", "The phonons' mesh has 10,051 wavevectors, and a listed mode's share of the heat is that of all its equivalent wavevectors together. The modes nearest Γ also stand for the longer waves that the mesh misses, so their shares, and those of the lowest frequencies, depend on the mesh. The four-phonon rates are sampled at random, so the lifetime and share of a mode that is scattered mostly that way can be far off.", "Tunnelling between branches is in the conductivity, and is left out of the shares of the heat and of the medians.", "The grains' walls are taken to scatter every phonon. The values by axis within one grain have the bulk crystal's tunnelling.", "The heat capacity and the diffusivity too are the vibrations' alone.", "The supercells' electrons are smeared by 0.2 eV, which weakens any anomaly that comes from the Fermi surface.", "Wavevectors q are in the reciprocal axes of the conventional cell.", "The remaining notes are on the crystal's structure and ground state.", "r²SCAN can give a metal moments that are too large, or that the real one lacks, and can choose the wrong order.", "r²SCAN's large moments on Mn made several metals' volumes over 5% too large in our tests."], "caution": "The crystal's structure or ground state is in some doubt; see the notes after the results.", "values": {"conductivity_W_per_m_K": 12, "conductivity_by_axis_W_per_m_K": {"a": 13, "b": 13, "c": 12}, "isotopically_pure_conductivity_W_per_m_K": 12, "conductivity_in_100_nm_grains_W_per_m_K": 10, "conductivity_by_axis_within_one_100_nm_grain_W_per_m_K": {"a": 11, "b": 11, "c": 9.7}, "frequency_below_which_heat_is_carried_in_100_nm_grains_cm-1": {"50%": 159, "90%": 275}, "percent_of_heat_by_the_lowest_three_branches_in_100_nm_grains": 84, "lattice_thermal_diffusivity_mm2_per_s": 4.2, "isochoric_heat_capacity_MJ_per_m3_K": 2.89, "heat_carriers": {"median_free_path_nm": 9.4, "median_speed_km_per_s": 3.4, "median_lifetime_ps": 2.9, "percent_of_heat_capacity_that_carries_half_the_heat": 6.6}, "frequency_below_which_heat_is_carried_cm-1": {"50%": 149, "90%": 268}, "percent_of_heat_by_frequency_cm-1": {"0 to 50": 10, "50 to 100": 19, "100 to 150": 21, "150 to 200": 28, "200 to 250": 9, "250 to 300": 10, "over 300": 4}, "percent_of_heat_by_branch": {"1": 33, "2": 25, "3": 27, "4": 7, "5": 4, "6": 2}, "modes_that_carry_the_most_heat": [{"branch": 3, "at": "q = (1/23, 0, 0)", "equivalent_wavevectors": 4, "frequency_cm-1": 34, "speed_km_per_s": 6.6, "lifetime_ps": 32, "percent_of_heat": 1.4}, {"branch": 1, "at": "q = (1/23, 0, 0)", "equivalent_wavevectors": 4, "frequency_cm-1": 21, "speed_km_per_s": 4.0, "lifetime_ps": 70, "percent_of_heat": 1.1}, {"branch": 1, "at": "q = (0, 0, 1/19)", "equivalent_wavevectors": 2, "frequency_cm-1": 24, "speed_km_per_s": 4.9, "lifetime_ps": 90, "percent_of_heat": 1.0}, {"branch": 3, "at": "q = (2/23, 1/23, 1/19)", "equivalent_wavevectors": 16, "frequency_cm-1": 84, "speed_km_per_s": 6.6, "lifetime_ps": 8.2, "percent_of_heat": 0.9}, {"branch": 3, "at": "q = (1/23, 1/23, 0)", "equivalent_wavevectors": 4, "frequency_cm-1": 45, "speed_km_per_s": 6.0, "lifetime_ps": 23, "percent_of_heat": 0.7}, {"branch": 3, "at": "q = (1/23, 0, 1/19)", "equivalent_wavevectors": 8, "frequency_cm-1": 50, "speed_km_per_s": 6.9, "lifetime_ps": 8.2, "percent_of_heat": 0.7}, {"branch": 3, "at": "q = (2/23, 1/23, 0)", "equivalent_wavevectors": 8, "frequency_cm-1": 73, "speed_km_per_s": 6.2, "lifetime_ps": 12, "percent_of_heat": 0.6}, {"branch": 1, "at": "q = (1/23, 0, 1/19)", "equivalent_wavevectors": 8, "frequency_cm-1": 23, "speed_km_per_s": 3.5, "lifetime_ps": 30, "percent_of_heat": 0.6}], "heat_capacity_weighted_anharmonic_linewidth_percent_of_frequency": 1.4, "cubic_forces_at_classical_thermal_displacements_percent_of_harmonic": 21, "four_phonon_percent_of_heat_carrying_phonons_scattering": 15, "tunnelling_percent_of_conductivity": 1}, "structure": {"cell": {"a": 2.784, "c": 3.584}, "sites": [["Mn", "1a", 0, 0, 0], ["Al", "1d", 0.5, 0.5, 0.5]], "relaxed_in": "r²SCAN", "starting_structure": "a calculated one from the Materials Project"}, "ground_state": {"method": "r²SCAN", "program": "dft", "energy_above_hull_meV_per_atom": 0, "magnetic_order": "antiferromagnetic"}, "notes_on_the_results": {"notes": ["The conductivity would be 30% higher without four-phonon scattering, and 7% lower in the relaxation-time approximation.", "Our own correction for the longest sound waves, which phono3py's mesh samples poorly, gives 3% of the conductivity.", "By the fitted force constants, the lowest optical mode at Γ is 283 cm⁻¹, moving the atoms mostly perpendicular to c, with 67% of its kinetic energy on Al and 33% on Mn; and the lowest mode of the waves that double the cell, at R, is 152 cm⁻¹, moving the atoms mostly along c, with 86% of its kinetic energy on Mn and 14% on Al.", "A separate calculation of its harmonic spectrum, by frozen waves, found no imaginary mode at its own wavevectors.", "The remaining notes are on the crystal's structure and ground state.", "The crystal's relaxation began in space group Pm-3m with 2 atoms in the primitive cell, and didn't keep that symmetry.", "Against the structure on which the magnetic orders were first compared, the lowest one's relaxation strains the crystal by up to 16.8%."]}, "run_times": {"this_property": ["Drawing of randomly displaced supercells: 1 s on 4 vCPUs (AMD EPYC).", "r²SCAN single point, 82 runs (spin-polarised): from 13 s (16 atoms, 80 k-points) to 2.7 min (32 atoms, 120 k-points) on 16 vCPUs, summing to 40 min.", "phono3py and FourPhonon, phonon Boltzmann transport with three-phonon scattering and randomly sampled four-phonon processes, after a fit of force constants to given forces (2 atoms, 10,051 three-phonon q-points): 4.4 min on 16 vCPUs (Intel Xeon).", "Together these used 12 vCPU-hours."]}}